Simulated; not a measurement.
{"conductor": "Cu (fcc)", "boundary": "Σ9 (114)[1-10] symmetric tilt boundary", "disorientation_deg": 38.9, "guest": "O", "series": ["The resistance that guests add to the Σ9 (114)[1-10] symmetric tilt boundary of Cu (fcc)", "The resistance that O adds to conductors' grain boundaries"], "method": "Landauer transmission at zero bias between two semi-infinite perfect crystals, from plane-wave PAW DFT in our DFT code, in r²SCAN, PBEsol and LAK (the meta-GGA of Lebeda, Aschebrock and Kümmel), all on one structure. The junction's potential comes from a slab of 129 atoms, with about 15 Å or more of each crystal, k-points that span 38 Å or more, a Gaussian smearing of 0.1 eV and no search for lower electronic states. Each crystal's potential comes from a bulk run of its own. The plane waves fade out smoothly around 540 eV in r²SCAN, 510 eV in PBEsol and 570 eV in LAK. The conductance per area, G, is averaged over the electrons' energies at 300 K, with the atoms at rest, and is summed over 673 inequivalent k-points in r²SCAN, which the program refined. With G₁ and G₂ the perfect crystals' ballistic conductances, the specific resistance is 1/G − (1/G₁ + 1/G₂)/2, a formula that takes the arriving electrons' directions to be randomised. 1 fΩ m² is 10⁻¹⁵ Ω m². Those sizes and methods are of the cell with 3.69 guests per nm². The clean boundary has the same cutoffs, in its own repeat.", "structure_found_by": "The clean boundary is flat, ordered and at 0 K. 12,279 trials on interatomic potentials, ranked by the learned potential PET-MAD, proposed its forms. r²SCAN relaxed the best in a periodic bicrystal, whose boundaries are about 11 Å apart, and this is the lowest that ended soundly, or the simplest that ties with it. It was then set between two perfect crystals at r²SCAN's lattice, which were held at the offset of that bicrystal's grains, and r²SCAN relaxed the 24 Å between them again, in a slab with about 7 Å or more of each. At 0.92 guests per nm², a learned potential proposed the guest's sites, r²SCAN relaxed 7 of them, and the lowest sound one was taken. Each denser cell starts from that site in a smaller repeat, with no new search, so it needn't be the lowest form at its coverage, and whether it would form wasn't calculated. Every cell was relaxed as a bicrystal with guests at one of its two boundaries, whose grains could part and slide, and then between perfect crystals as the clean one was. The guests are an ordered array, and not a random one. The dilute guest had no moment over 0.1 μB, so no cell has spin.", "tests": "On 15 ordered grain boundaries in 11 conductors, 25 Å of each crystal in the slab changed the resistance by at most 0.5%. Relaxing a region about 10 Å thicker around each of those boundaries changed its resistance by at most 2%. As a second code, SIESTA with TBtrans repeated 200 of our smaller ordered boundaries in PBEsol, on the same structures and by the same formula. Of those, 95 had a guest, and 183 were drawn at random. It gave no result on 2 more. Our DFT code's whole resistance differed from SIESTA's by a median 1.3%, and by at most 20%. In seven null tests, in which the guest was the host's own atom in a shaken supercell, the resistance came within 1.5% of the clean boundary's, and our margin for a real change is twice that. Without the refined run, what the guests add in the main method moved by a median 0.2% of the clean boundary's resistance, and by at most 3%, in 51 cells of 19 cases. A null test at copper's coherent twin was then 3.6% off, so without that run the margin is 7% at a boundary that reflects under a tenth.", "lab_check": "We found no usable measurement of what a known amount of an impurity adds to a boundary's resistance. On elemental metals' clean boundaries this method missed its lab check, as in earlier studies, since real polycrystals resisted up to several times as much.", "doubts": ["Some of these results are doubtful; see the notes after them."], "the_dilute_site": {"about": "In r²SCAN, PBEsol and RPBE, on r²SCAN's structures, scaled to each method's lattice, at a fixed length and at 0 K. A negative energy favours the boundary over the guest's lowest site in the bulk. In 20 tests, twice the area moved such an energy by about 0.04 eV on average (3 to 6% of the mean size), and by 0.2 eV at most. The lab check above isn't of these energies.", "sort": "an added atom", "distance_from_the_boundary's_plane_A": 0.81, "segregation_energy_eV": {"r²SCAN": -0.69, "PBEsol": -0.71, "RPBE": -0.57}}, "by_coverage": [{"guests_per_nm2": 0.92, "guests'_spacing_along_their_rows_and_between_those_A": [10.1, 10.7], "doubts": ["Some of these results are doubtful; see the notes after them."], "results": {"r²SCAN": {"specific_resistance_fOhm_m2": 0.22, "conductance_per_fOhm_m2": 0.9065, "perfect_crystal's_ballistic_conductance_per_fOhm_m2": 1.13, "percent_of_channels_reflected": 20.0, "program's_estimate_of_the_k_sum's_error_in_the_conductance_percent": 0.3}, "PBEsol": {"specific_resistance_fOhm_m2": 0.219, "conductance_per_fOhm_m2": 0.9092, "perfect_crystal's_ballistic_conductance_per_fOhm_m2": 1.14, "percent_of_channels_reflected": 19.9, "program's_estimate_of_the_k_sum's_error_in_the_conductance_percent": 0.3}, "LAK": {"specific_resistance_fOhm_m2": 0.225, "conductance_per_fOhm_m2": 0.9004, "perfect_crystal's_ballistic_conductance_per_fOhm_m2": 1.13, "percent_of_channels_reflected": 20.3, "program's_estimate_of_the_k_sum's_error_in_the_conductance_percent": 0.4}}, "clean_boundary's_specific_resistance_fOhm_m2": {"r²SCAN": 0.118, "PBEsol": 0.118, "LAK": 0.122}, "added_resistance_fOhm_m2": {"r²SCAN": 0.102, "PBEsol": 0.101, "LAK": 0.103}, "added_as_percent_of_the_clean": {"r²SCAN": 87, "PBEsol": 86, "LAK": 84}, "agreement": "All 3 methods with a value have it raise the resistance, by 84% to 87%.", "in_r²SCAN": {"guest's_neighbours_within_1.25_times_its_shortest_bonds_A": {"Cu": [2.0, 2.0, 2.02, 2.03, 2.05, 2.05]}, "widening_over_the_clean_boundary_A": 0.09, "grains'_slide_from_the_start_A": 0.01, "largest_change_in_a_distance_under_3.5_A_from_the_start_A": 0.02, "guest's_Bader_charge_e": -1.14}, "notes_on_the_results": {"doubts": ["In r²SCAN and PBEsol and LAK this cell or the clean one lacks the second, refined self-consistent run, so their difference is less sure."]}}, {"guests_per_nm2": 3.69, "guests'_spacing_along_their_rows_and_between_those_A": [2.5, 10.7], "doubts": ["Some of these results are doubtful; see the notes after them."], "results": {"r²SCAN": {"specific_resistance_fOhm_m2": 0.421, "conductance_per_fOhm_m2": 0.7668, "perfect_crystal's_ballistic_conductance_per_fOhm_m2": 1.13, "percent_of_channels_reflected": 32.3, "program's_estimate_of_the_k_sum's_error_in_the_conductance_percent": 0.3}, "PBEsol": {"specific_resistance_fOhm_m2": 0.417, "conductance_per_fOhm_m2": 0.7702, "perfect_crystal's_ballistic_conductance_per_fOhm_m2": 1.14, "percent_of_channels_reflected": 32.1, "program's_estimate_of_the_k_sum's_error_in_the_conductance_percent": 0.3}, "LAK": {"specific_resistance_fOhm_m2": 0.427, "conductance_per_fOhm_m2": 0.762, "perfect_crystal's_ballistic_conductance_per_fOhm_m2": 1.13, "percent_of_channels_reflected": 32.5, "program's_estimate_of_the_k_sum's_error_in_the_conductance_percent": 0.3}}, "clean_boundary's_specific_resistance_fOhm_m2": {"r²SCAN": 0.118, "PBEsol": 0.118, "LAK": 0.122}, "added_resistance_fOhm_m2": {"r²SCAN": 0.304, "PBEsol": 0.3, "LAK": 0.305}, "added_as_percent_of_the_clean": {"r²SCAN": 258, "PBEsol": 255, "LAK": 249}, "agreement": "All 3 methods with a value have it raise the resistance, by 249% to 258%.", "in_r²SCAN": {"guest's_neighbours_within_1.25_times_its_shortest_bonds_A": {"Cu": [2.04, 2.04, 2.05, 2.07, 2.07, 2.07], "O": [2.53, 2.53]}, "widening_over_the_clean_boundary_A": 0.31, "grains'_slide_from_the_start_A": 0.08, "largest_change_in_a_distance_under_3.5_A_from_the_start_A": 0.38, "guest's_Bader_charge_e": -1.12}, "notes_on_the_results": {"doubts": ["In r²SCAN and PBEsol and LAK this cell or the clean one lacks the second, refined self-consistent run, so their difference is less sure."]}}], "the_boundary": {"about": "In r²SCAN, for the clean boundary in the periodic bicrystal. A bond joins atoms within 3.05 Å. An atom is disturbed if its neighbours lie, as a root mean square, over a tenth of the shortest bond from their places in either grain. The grains are distorted even in their middles, so the bicrystal's two boundaries interact. ", "lattice_constants_A": [3.576, 3.576, 3.576], "energy_J_m2": 0.664, "excess_volume_A3_per_A2": 0.12, "repeat's_area_A2": 27.1, "the_boundary's_plane_is": "a glide plane", "disturbed_atoms_per_nm2": 51.6, "net_bonds_missing_per_nm2": 7.4, "shortest_distances_A": {"bicrystal": {"Cu–Cu": 2.41}, "bulk": {"Cu–Cu": 2.53}}}, "structure_at_3.69_guests_per_nm2": {"guest's_place_among_the_atoms_between_counted_from_0": 26, "repeat_in_the_plane_A": [[2.5284, 0.0, 0.0], [0.0, 10.727, 0.0]], "lower_crystal": {"fills_the_heights_below_A": -0.371, "vectors_A": [[-2.5284, 0.0, 0.0], [0.0, -10.727, 0.0], [1.2642, -4.1716, 0.4214]], "atoms_A": [["Cu", 1.897, 8.044, 5.739]]}, "atoms_between_A": [["Cu", 1.897, 2.089, -0.158], ["Cu", 0.633, 8.64, 0.252], ["Cu", 1.897, 4.47, 0.689], ["Cu", 0.633, 0.303, 1.099], ["Cu", 1.897, 6.85, 1.513], ["Cu", 0.633, 2.691, 1.955], ["Cu", 1.897, 9.233, 2.342], ["Cu", 0.633, 5.073, 2.8], ["Cu", 1.898, 0.902, 3.201], ["Cu", 0.633, 7.444, 3.612], ["Cu", 1.898, 3.298, 4.072], ["Cu", 0.634, 9.823, 4.425], ["Cu", 1.898, 5.678, 4.925], ["Cu", 0.634, 1.507, 5.298], ["Cu", 1.898, 8.025, 5.713], ["Cu", 0.634, 3.921, 6.194], ["Cu", 1.898, 10.408, 6.485], ["Cu", 0.634, 6.252, 7.087], ["Cu", 1.898, 2.132, 7.376], ["Cu", 0.634, 8.625, 7.806], ["Cu", 1.898, 4.446, 8.388], ["Cu", 0.634, 0.336, 8.506], ["Cu", 1.898, 6.889, 9.196], ["Cu", 0.634, 2.544, 9.539], ["Cu", 1.898, 9.424, 9.816], ["Cu", 0.634, 4.631, 10.68], ["O", 0.634, 6.693, 10.788], ["Cu", 0.634, 0.516, 10.973], ["Cu", 0.634, 8.508, 11.734], ["Cu", 1.898, 2.551, 11.777], ["Cu", 1.898, 6.146, 12.337], ["Cu", 1.898, 10.398, 12.88], ["Cu", 0.633, 4.136, 13.252], ["Cu", 0.634, 1.638, 13.89], ["Cu", 1.898, 8.111, 13.862], ["Cu", 1.897, 5.777, 14.693], ["Cu", 0.634, 9.967, 14.99], ["Cu", 1.898, 3.364, 15.326], ["Cu", 0.633, 7.563, 15.926], ["Cu", 1.897, 1.038, 16.138], ["Cu", 0.633, 5.133, 16.724], ["Cu", 1.897, 9.372, 17.093], ["Cu", 0.633, 2.777, 17.473], ["Cu", 1.897, 6.938, 17.975], ["Cu", 0.633, 0.424, 18.299], ["Cu", 1.897, 4.545, 18.802], ["Cu", 0.633, 8.746, 19.184], ["Cu", 1.897, 2.177, 19.6], ["Cu", 0.633, 6.341, 20.053], ["Cu", 1.897, 10.528, 20.424], ["Cu", 0.633, 3.951, 20.891], ["Cu", 1.897, 8.136, 21.289], ["Cu", 0.633, 1.571, 21.71], ["Cu", 1.897, 5.744, 22.142], ["Cu", 0.632, 9.918, 22.54], ["Cu", 1.897, 3.352, 22.981], ["Cu", 0.632, 7.532, 23.395]], "upper_crystal": {"fills_the_heights_above_A": 23.603, "vectors_A": [[2.5284, 0.0, 0.0], [0.0, 10.727, 0.0], [-1.2642, 4.1716, 0.4214]], "atoms_A": [["Cu", 0.632, 2.756, 17.493]]}}, "notes_on_the_results": {"doubts": ["Few or none of the search's random starts led straight to this form, so a lower one may well exist."]}, "run_times": ["r²SCAN relaxation between two leads, in our DFT code (90 atoms): 10 s on one H200.", "r²SCAN relaxation of a bicrystal and its third vector, in our DFT code, 2 runs (216 to 217 atoms): 358 to 756 s each on 32 vCPUs (AMD EPYC 9755, Intel Xeon).", "r²SCAN relaxation between two leads, in our DFT code, in which at least one calculation stopped for want of memory: 1,277 s on 32 vCPUs (AMD EPYC 9755).", "r²SCAN relaxation between two leads, in our DFT code (361 atoms): 1,462 s on 32 vCPUs (AMD EPYC).", "r²SCAN transmission in our DFT code, 3 runs (128 to 513 atoms): 89 to 1,297 s each on one H100.", "PBEsol transmission in our DFT code, 3 runs (128 to 513 atoms): 81 to 1,018 s each on one H100.", "LAK transmission in our DFT code, 3 runs (128 to 513 atoms): 95 to 2,623 s each on one H100.", "r²SCAN relaxation of a bicrystal and its third vector, in our DFT code, 2 runs (54 to 55 atoms): 32 to 138 s each on 16 vCPUs (AMD EPYC, AMD EPYC 9755).", "r²SCAN relaxation between two leads, in our DFT code (91 atoms): 17 s on one H100."]}